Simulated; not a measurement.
{"formula": "TlBiP2S6", "space_group": "P2_1", "property": "second-order optical susceptibility", "method": {"name": "r²SCAN perturbation theory to third order, for the electrons at low frequency with the ions held", "program": "The DFT code, with our own scripts for the figures over directions", "known_error": "In our tests on 17 crystals with gaps over 1.5 eV in r²SCAN, a main entry was typically 15% from the one measured with infrared light and at worst 3 times it, in NaNO₂, and small entries were far rougher."}, "notes": ["The response has local fields but no excitons, and keeps r²SCAN's own gap, which is about 2.3 eV on its k-mesh, though a mesh can miss the band edges.", "d is half of χ⁽²⁾, in Voigt's notation with x along a, y along b and z normal to both. Symmetry, and Kleinman's at low frequency, gives the entries that aren't listed, and all change sign in the inverted crystal.", "A powder's d is Kurtz and Perry's root mean square over orientations, which ignores phase matching. The largest d is a size, without its sign.", "If spin–orbit coupling, which this response leaves out, makes the real gap narrower than r²SCAN's is without it, the electrons' response is probably larger.", "Where a cation has a lone pair, as Pb, Bi and Sn can, r²SCAN can greatly overstate the polar distortion, as it did in PbTiO₃ and Sn₂P₂S₆.", "The remaining notes are on the crystal's structure and ground state.", "Without spin–orbit coupling, the gap in r²SCAN of a compound of Pb, Bi or Po can be far wider than the real one, as it is in PbTe and Bi₂Te₃.", "With spin–orbit coupling a gap in r²SCAN is usually too narrow, so it needn't be nearer the real one than the gap without."], "structure": {"cell": {"a": 6.684, "b": 7.519, "c": 9.936, "beta": 91.58}, "sites": [["Tl", "2a", 0.1944, 0, 0.0021], ["Bi", "2a", 0.2924, 0.2601, 0.4838], ["P", "2a", 0.1895, 0.7151, 0.3272], ["P", "2a", 0.3004, 0.4904, 0.2006], ["S", "2a", 0.071, 0.3017, 0.7521], ["S", "2a", 0.0903, 0.3001, 0.2304], ["S", "2a", 0.1546, 0.601, 0.5143], ["S", "2a", 0.3309, 0.5732, 0.0143], ["S", "2a", 0.411, 0.9034, 0.328], ["S", "2a", 0.4473, 0.9111, 0.692]], "relaxed_in": "r²SCAN", "starting_structure": "a measured one from the Crystallography Open Database"}, "values": {"powder_d_pm_per_V": 26.8, "largest_d_with_pump_and_harmonic_polarised_alike_pm_per_V": 59.4, "light_polarised_for_that_d": "along b", "d_pm_per_V": {"d22": -59.4, "d16": -8.4, "d14": 4.19, "d23": 4.07}, "refractive_indices_for_light_polarised": {"at θ = 57° from z and φ = 180° from x": 2.523, "along b": 2.575, "at θ = 33° from z and φ = 0° from x": 2.597}, "miller_ratio_pm_per_V": 0.154}, "ground_state": {"method": "r²SCAN", "program": "dft", "energy_above_hull_meV_per_atom": 0, "magnetic_order": "none"}, "notes_on_the_results": {"notes": ["Miller's ratio is the powder's d over the cube of the mean linear susceptibility. The run bounds its own numerical error at 0.03 pm/V in an entry of d.", "The tests that give the known error had no compound of Tl or Bi."]}, "run_times": {"this_property": ["r²SCAN DFPT Raman tensors and χ⁽²⁾ with their ground state (20 atoms, 36 k-points, 120-point k-mesh for the density and further k-points of its own for the field's response): 5.2 min on 16 vCPUs (Intel Xeon)."]}}